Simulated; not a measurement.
{"formula": "RbCaAlTe3", "space_group": "Cmcm", "property": "Bader charges", "method": {"name": "r²SCAN+rVV10, with Bader's analysis of the density", "program": "our DFT code", "known_error": "In our tests on over 100 crystals, our DFT code's and VASP's mean charges of an element differed by 0.01 e in the median, and by about 0.3 e at most, in perchlorates, where our DFT code's match a calculation with all the electrons."}, "notes": ["A Bader charge is not an oxidation state: in a salt it's usually smaller, and in an alloy it also counts how the atoms share the space.", "Our own script averages the atoms' charges, and gives any maximum of the density on a bond between two like atoms of a non-metal or metalloid to those atoms.", "The values leave out spin–orbit coupling.", "The remaining notes are on the crystal's structure and ground state.", "The gap in r²SCAN+rVV10 is typically 20 to 30% too narrow, by our tests.", "With spin–orbit coupling a gap in r²SCAN+rVV10 is usually too narrow, so it needn't be nearer the real one than the gap without."], "structure": {"cell": {"a": 4.391, "b": 16.089, "c": 12.057}, "sites": [["Rb", "4c", 0, 0.2575, 0.25], ["Ca", "4a", 0, 0, 0], ["Al", "4c", 0, 0.5457, 0.25], ["Te", "4c", 0, 0.9416, 0.25], ["Te", "8f", 0, 0.3689, 0.5693]], "relaxed_in": "r²SCAN+rVV10", "starting_structure": "a calculated one from the Open Quantum Materials Database"}, "values": {"mean_charges_e": {"Rb": 0.81, "Ca": 1.46, "Al": 1.94, "Te": -1.4}, "mean_basin_volumes_Å3": {"Rb": 29.9, "Ca": 14.4, "Al": 8.8, "Te": 53.3}}, "ground_state": {"method": "r²SCAN+rVV10", "program": "our DFT code", "energy_above_hull_meV_per_atom": 32, "magnetic_order": "none"}, "run_times": {"this_property": ["Our DFT code, r²SCAN+rVV10 single point with Bader charges (12 atoms, 120 k-points): 57 s on 4 vCPUs (Intel Xeon)."]}}